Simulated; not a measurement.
{"material": "amorphous SiO₂/largely crystalline HfO₂ with an oxide layer of 50% Ba and 50% Tl, at 10.9×10¹⁴ cations/cm²", "family": "thinner and thicker dipole layers between amorphous silica and largely crystalline hafnia", "design": {"dopant": "Tl", "codopant": "Ba", "share": 50, "cations": 12}, "added_cations_1e14_per_cm2": {"Ba": 5.44, "Tl": 5.44}, "method": "Learned potentials made this structure. NEP89 quenched the two films, and PET-MAD relaxed them, and then, with every mass set to 25 u, melted the middle of the stack at 5000 K, held it at 3200 K for 4.5 ps, cooled it to 1400 K in 9 ps and then to 100 K, and relaxed it. r²SCAN at 500 eV (PAW, Γ point, dipole correction) then relaxed it for up to 12 steps, towards 0.12 eV/Å. Atoms tagged 0 stayed where the potentials put them, and those tagged 2 moved as one body. The undoped stacks' and crystalline oxides' values were calculated beforehand in the DFT code, with the same PAW files. A threshold shift is the vacuum step of a blank, which is the same stack with a layer of HfO₂, less this stack's. The blank's layer has as many cations as this one. What HSE06 adds to the blank is taken from a blank with eight. No cell was tested for whether bonds still join the silica to the hafnia.", "check_against_measurements": "At this dose the method failed its check. With La, Al and Y, mean shifts from the blank were 0.37 V off, where predicting no shift gives 0.29, though the three came out in the measured order. From the stack with no layer, which wasn't the check's zero, they were 0.20 V off. The measured values were interpolated or scaled from other doses, and the other elements and quantities are unchecked at this one. No measured shift was compared for Ba. No measured shift was compared for Tl.", "limits": "There is no silicon channel, gate metal or fixed charge, and the layer was put at the interface by hand. The potentials have no explicit long-range electrostatics. PET-MAD's energies favour large dipoles more than r²SCAN's do, so it probably exaggerates differences between layers. The slab's free faces can set its gap. The melt's height is fixed by an assumed volume for each oxide, which the added thickness mostly repeats.", "note": "This is one small glass. Its step scatters from glass to glass by 0.6 to 1.2 V, depending on the layer, so only the mean of many is a prediction. A state's shares are as the DFT code divides it among the atoms, and another division would give other shares.", "zero_of_the_shifts": "The blank only adds HfO₂ to HfO₂, which should shift nothing, yet its vacuum step lies 0.41 ± 0.05 V from that of the stack with no layer, for an unknown cause. So the zero of these shifts is unsure by about that much, and those from the blank were mostly more negative than the measured ones.", "threshold_shift_of_all_cells_V": {"mean": -1.543, "standard_error": 0.081, "cells": 124, "mean_from_the_stack_with_no_layer": -1.138}, "r2SCAN": {"vacuum_step_hafnia_less_silica_eV": -0.444, "slab_gap_eV": 3.107, "highest_filled_state_shares": {"O": 0.85, "Si": 0.02, "Hf": 0.01, "Tl": 0.11, "Ba": 0.01}, "lowest_empty_state_shares": {"O": 0.31, "Si": 0.01, "Hf": 0.02, "Tl": 0.53, "Ba": 0.12}, "threshold_shift_V": -0.625, "largest_force_left_eV_per_angstrom": 0.756, "dopants": {"Ba": {"effective_coordination_number": 5.24, "oxygen_bond_angstrom": 2.692, "share_of_its_oxygens_on_Si": 0.38, "share_of_its_oxygens_on_Hf": 0.72}, "Tl": {"effective_coordination_number": 3.65, "oxygen_bond_angstrom": 2.621, "share_of_its_oxygens_on_Si": 0.21, "share_of_its_oxygens_on_Hf": 0.79}}, "Si_O_Si_bridges": 43, "oxygens_on_one_Si": 10, "O_O_bonds": 0}, "HSE06_on_that_structure": {"vacuum_step_hafnia_less_silica_eV": -0.533, "slab_gap_eV": 3.828}, "structure_from_the_learned_potentials": {"cell_angstrom": [10.5, 10.5, 31.0], "elements": "O O Si O Si O Si O O O O Si O Si O O Si O O O O O O Si O O O O Si O O O Si Si Si O O Si O O Si O Si O O Si Si O O Si O Si Si O Si Si O O O O O O O O O O O Si O O Si Si O O Hf Hf O O O Hf Hf O O O O Hf Hf O Hf O Hf Hf O O O O O O O Hf Hf O O O O O O O O O Hf Hf O O O Hf Hf O O Hf O Hf O O O O Hf O Hf Hf O Hf Hf O O O O O Hf O Hf O O O Tl O Tl Tl O Tl O Ba Tl O Ba Ba O O Ba O Ba O O Ba Tl", "tags": "000011001110110101010000001100001000010110110011101011110100011001001010111221221112122122212111212211112111122112121222212221112221122212121221111111111111111111111", "positions_angstrom": [[2.664, 7.051, 7.588], [5.564, 3.476, 8.06], [6.219, 0.589, 7.09], [2.446, 10.055, 9.0], [8.524, 2.286, 11.801], [5.931, 1.052, 10.484], [6.163, 3.412, 6.559], [1.375, 8.033, 5.555], [5.545, 8.885, 10.995], [6.722, 6.57, 10.207], [9.745, 8.531, 11.837], [8.824, 4.387, 7.377], [5.182, 6.736, 12.445], [5.484, 2.25, 11.516], [7.292, 1.156, 8.202], [1.55, 4.075, 12.785], [5.41, 6.345, 6.066], [4.094, 6.964, 10.0], [6.736, 7.254, 5.756], [0.193, 10.344, 10.226], [0.376, 8.959, 7.807], [8.032, 5.595, 8.057], [9.531, 3.603, 8.617], [0.558, 3.048, 8.639], [3.46, 4.846, 8.638], [6.916, 9.828, 6.355], [6.98, 2.62, 12.285], [6.797, 6.766, 14.671], [0.179, 8.973, 6.208], [4.008, 6.889, 5.372], [3.392, 2.081, 8.66], [5.607, 4.732, 5.742], [0.48, 4.202, 11.609], [7.649, 8.38, 6.547], [3.836, 6.4, 8.515], [9.908, 4.815, 6.236], [5.872, 1.86, 6.092], [9.415, 10.043, 11.207], [5.21, 6.528, 7.664], [1.175, 7.989, 10.167], [1.75, 9.438, 15.772], [7.77, 8.082, 8.157], [5.45, 7.326, 10.926], [9.296, 6.91, 9.814], [9.162, 8.438, 5.909], [3.307, 0.58, 8.037], [7.863, 6.793, 9.099], [0.202, 9.817, 16.255], [9.184, 0.792, 12.288], [0.934, 4.253, 6.131], [1.878, 8.958, 14.25], [4.21, 3.451, 8.923], [7.366, 0.857, 9.765], [4.521, 1.7, 12.678], [1.02, 9.334, 9.228], [5.334, 7.222, 14.061], [0.987, 2.714, 5.509], [4.753, 3.349, 10.517], [1.383, 4.032, 7.66], [1.86, 5.415, 5.498], [4.829, 0.07, 7.786], [0.954, 3.393, 10.222], [8.097, 9.985, 10.266], [2.594, 0.757, 6.582], [7.766, 3.491, 6.578], [8.377, 2.04, 10.227], [0.278, 0.039, 5.702], [2.464, 6.873, 5.968], [4.197, 6.365, 14.866], [0.528, 1.597, 7.891], [10.377, 7.292, 10.893], [1.073, 1.298, 6.361], [0.588, 7.229, 19.109], [9.039, 4.052, 17.447], [5.749, 5.24, 21.12], [2.502, 8.699, 25.208], [1.031, 8.702, 23.814], [2.455, 8.127, 21.304], [9.002, 8.71, 23.607], [2.504, 1.697, 25.207], [4.333, 8.806, 21.062], [7.282, 4.658, 19.88], [5.9, 3.89, 17.416], [1.356, 10.45, 25.628], [1.494, 4.805, 17.163], [2.503, 5.195, 25.205], [10.419, 3.448, 24.092], [2.183, 8.233, 16.84], [7.756, 5.2, 25.192], [3.801, 6.948, 25.578], [5.166, 6.949, 24.102], [9.448, 1.642, 21.389], [3.799, 10.448, 25.583], [4.295, 5.012, 19.882], [5.152, 10.108, 17.637], [5.024, 6.986, 21.912], [9.002, 1.699, 23.61], [1.093, 9.816, 18.968], [1.034, 5.198, 23.809], [5.163, 10.449, 24.104], [8.882, 4.904, 21.378], [9.184, 1.862, 19.457], [5.145, 0.039, 22.044], [6.4, 9.02, 20.197], [3.748, 8.703, 23.622], [7.406, 1.403, 17.255], [8.2, 9.248, 17.636], [6.248, 1.723, 19.589], [10.379, 7.028, 21.94], [6.278, 8.7, 23.808], [5.167, 3.448, 24.101], [7.48, 3.158, 18.349], [10.404, 3.41, 22.008], [6.28, 1.697, 23.815], [9.184, 8.793, 20.02], [10.421, 6.949, 24.09], [10.151, 8.676, 17.93], [9.053, 6.952, 25.56], [6.61, 10.447, 25.626], [7.755, 8.7, 25.193], [9.006, 5.201, 23.607], [10.41, 5.496, 18.028], [1.356, 3.449, 25.628], [9.051, 10.452, 25.57], [3.752, 1.696, 23.621], [0.127, 10.451, 21.866], [6.848, 10.424, 18.538], [9.679, 6.989, 16.85], [7.757, 1.698, 25.198], [10.418, 10.452, 24.095], [3.8, 3.445, 25.577], [0.638, 8.631, 20.861], [6.334, 1.66, 21.577], [6.28, 5.2, 23.807], [6.611, 3.453, 25.623], [1.358, 6.946, 25.623], [7.619, 6.569, 21.527], [9.05, 3.451, 25.563], [7.899, 8.594, 21.456], [3.752, 5.195, 23.621], [3.176, 9.61, 18.282], [1.034, 1.7, 23.813], [6.612, 6.951, 25.621], [7.863, 0.298, 21.624], [6.495, 4.345, 14.913], [0.292, 5.884, 11.595], [2.047, 1.943, 13.444], [2.526, 1.709, 21.425], [3.54, 10.454, 20.025], [8.317, 8.701, 14.662], [2.706, 0.178, 16.34], [3.786, 6.073, 17.551], [4.099, 2.785, 18.573], [4.006, 8.045, 19.131], [2.063, 5.478, 21.314], [0.157, 1.789, 17.443], [5.181, 8.844, 14.158], [5.259, 3.424, 21.967], [1.717, 6.282, 14.521], [9.55, 3.504, 12.095], [3.586, 9.628, 12.107], [10.159, 4.882, 19.912], [7.895, 3.037, 21.695], [5.295, 0.614, 15.316], [7.186, 6.881, 17.478]]}, "structure_after_r2SCAN": {"cell_angstrom": [10.5, 10.5, 31.0], "elements": "O O Si O Si O Si O O O O Si O Si O O Si O O O O O O Si O O O O Si O O O Si Si Si O O Si O O Si O Si O O Si Si O O Si O Si Si O Si Si O O O O O O O O O O O Si O O Si Si O O Hf Hf O O O Hf Hf O O O O Hf Hf O Hf O Hf Hf O O O O O O O Hf Hf O O O O O O O O O Hf Hf O O O Hf Hf O O Hf O Hf O O O O Hf O Hf Hf O Hf Hf O O O O O Hf O Hf O O O Tl O Tl Tl O Tl O Ba Tl O Ba Ba O O Ba O Ba O O Ba Tl", "tags": "000011001110110101010000001100001000010110110011101011110100011001001010111221221112122122212111212211112111122112121222212221112221122212121221111111111111111111111", "positions_angstrom": [[2.664, 7.051, 7.588], [5.564, 3.476, 8.06], [6.219, 0.589, 7.09], [2.446, 10.055, 9.0], [8.579, 2.261, 11.776], [5.969, 1.084, 10.469], [6.163, 3.412, 6.559], [1.375, 8.033, 5.555], [5.51, 8.919, 10.86], [6.718, 6.573, 10.152], [9.772, 8.484, 11.8], [8.824, 4.387, 7.377], [5.346, 6.699, 12.345], [5.552, 2.308, 11.478], [7.292, 1.156, 8.202], [1.583, 4.054, 12.737], [5.41, 6.345, 6.066], [4.08, 6.965, 9.987], [6.736, 7.254, 5.756], [0.188, 10.328, 10.216], [0.376, 8.959, 7.807], [8.032, 5.595, 8.057], [9.531, 3.603, 8.617], [0.558, 3.048, 8.639], [3.46, 4.846, 8.638], [6.916, 9.828, 6.355], [7.04, 2.652, 12.238], [6.41, 6.657, 14.916], [0.179, 8.973, 6.208], [4.008, 6.889, 5.372], [3.392, 2.081, 8.66], [5.607, 4.732, 5.742], [0.536, 4.15, 11.572], [7.649, 8.38, 6.547], [3.836, 6.4, 8.515], [9.908, 4.815, 6.236], [5.872, 1.86, 6.092], [9.431, 10.01, 11.222], [5.21, 6.528, 7.664], [1.195, 7.964, 10.119], [1.845, 9.437, 15.367], [7.77, 8.082, 8.157], [5.46, 7.352, 10.864], [9.314, 6.901, 9.772], [9.162, 8.438, 5.909], [3.307, 0.58, 8.037], [7.876, 6.794, 9.088], [0.334, 9.819, 15.922], [9.187, 0.766, 12.287], [0.934, 4.253, 6.131], [1.898, 9.116, 13.816], [4.21, 3.451, 8.923], [7.398, 0.828, 9.763], [4.593, 1.765, 12.631], [1.02, 9.328, 9.23], [5.149, 7.198, 13.946], [0.987, 2.714, 5.509], [4.788, 3.384, 10.491], [1.383, 4.032, 7.66], [1.86, 5.415, 5.498], [4.829, 0.07, 7.786], [0.997, 3.342, 10.192], [8.11, 9.954, 10.276], [2.594, 0.757, 6.582], [7.766, 3.491, 6.578], [8.433, 1.997, 10.205], [0.278, 0.039, 5.702], [2.464, 6.873, 5.968], [3.803, 6.436, 14.447], [0.528, 1.597, 7.891], [10.404, 7.263, 10.846], [1.073, 1.298, 6.361], [0.861, 6.822, 18.545], [9.367, 3.68, 16.85], [6.172, 4.74, 20.588], [2.821, 8.181, 24.596], [1.351, 8.184, 23.203], [2.764, 7.578, 20.697], [9.321, 8.192, 22.996], [2.823, 1.179, 24.596], [4.632, 8.293, 20.462], [7.71, 4.203, 19.304], [6.313, 3.458, 16.735], [1.675, 9.932, 25.017], [1.816, 4.489, 16.598], [2.822, 4.677, 24.594], [10.739, 2.93, 23.481], [2.132, 8.113, 16.333], [8.076, 4.682, 24.58], [4.12, 6.43, 24.966], [5.485, 6.431, 23.491], [9.732, 1.168, 20.798], [4.119, 9.93, 24.971], [4.789, 4.593, 19.259], [5.42, 9.745, 17.14], [5.348, 6.476, 21.311], [9.322, 1.181, 22.998], [1.368, 9.383, 18.585], [1.354, 4.68, 23.198], [5.483, 9.931, 23.493], [9.33, 4.482, 20.766], [9.43, 1.444, 18.865], [5.489, -0.485, 21.435], [6.681, 8.475, 19.592], [4.068, 8.185, 23.01], [7.661, 0.964, 16.695], [8.455, 8.824, 17.187], [6.512, 1.352, 19.026], [10.698, 6.398, 21.322], [6.597, 8.182, 23.197], [5.486, 2.93, 23.49], [7.858, 2.73, 17.772], [10.729, 2.909, 21.392], [6.599, 1.179, 23.204], [9.47, 8.272, 19.514], [10.74, 6.432, 23.479], [10.47, 8.347, 17.397], [9.372, 6.434, 24.949], [6.929, 9.929, 25.015], [8.074, 8.183, 24.582], [9.325, 4.683, 22.996], [10.726, 5.17, 17.44], [1.675, 2.931, 25.017], [9.37, 9.934, 24.959], [4.071, 1.178, 23.01], [0.418, 9.973, 21.297], [7.114, 10.051, 18.02], [10.061, 6.677, 16.22], [8.077, 1.18, 24.586], [10.737, 9.934, 23.483], [4.119, 2.927, 24.966], [0.945, 8.145, 20.313], [6.638, 1.198, 21.01], [6.599, 4.682, 23.196], [6.93, 2.935, 25.012], [1.678, 6.429, 25.012], [7.947, 6.094, 20.954], [9.37, 2.933, 24.952], [8.161, 8.126, 20.914], [4.071, 4.677, 23.01], [3.453, 9.2, 17.742], [1.353, 1.182, 23.201], [6.931, 6.433, 25.01], [8.149, -0.176, 20.943], [7.774, 4.512, 14.774], [0.318, 5.839, 11.511], [2.807, 2.743, 14.201], [2.843, 1.23, 20.862], [3.817, 9.961, 19.502], [8.167, 8.425, 14.619], [2.898, 0.015, 16.035], [4.211, 5.583, 16.802], [4.473, 2.445, 18.104], [4.274, 7.572, 18.482], [2.486, 4.993, 20.696], [0.742, 1.601, 17.154], [5.137, 8.837, 13.979], [5.538, 2.926, 21.364], [1.418, 6.415, 14.192], [9.593, 3.486, 12.037], [3.582, 9.818, 11.969], [10.596, 4.369, 19.273], [8.2, 2.567, 21.129], [5.605, 0.652, 15.006], [7.294, 6.597, 17.828]]}, "run_times": ["melt and quench of 2 cells with the learned potential PET-MAD, 64 runs (165 atoms): 3,746 to 5,618 s each on 4 vCPUs (AMD EPYC).", "r²SCAN relaxation, 124 runs (165 atoms): 135 to 843 s each on 16 vCPUs (AMD EPYC, Intel Xeon).", "HSE06 single point, 4 runs (165 atoms): 507 to 550 s each on 16 vCPUs (AMD EPYC)."]}